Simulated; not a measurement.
{"formula": "Cs2Na2IrO4", "space_group": "C2/m", "property": "magnetic ground state among collinear orders", "method": {"name": "r²SCAN", "program": "dft", "known_error": "On insulators without a U in our tests, it told rightly whether a magnet has a net moment or is an antiferromagnet in 124 of 135, missed measured ordered moments by 0.4 μB on average, and gave an order to 9 of 22 that really have none. Its competing phases and elements may have used one too. Put on one zero, their energies agreed within 0.13 meV per atom in nine of ten, but about one magnetic run in fifty ended in another state."}, "notes": ["The moments are spins alone, and a site's is that within a sphere whose radius is about 0.4 of its atom's shortest bond. That holds only a third to three quarters of a 4d or 5d ion's spin.", "A label such as Ir1 counts that element's sites, in the structure's order.", "The values with spin–orbit coupling rest on a further run, with no atom moved and the spins started along c. All the others leave it out.", "With spin–orbit coupling a gap in r²SCAN is usually too narrow, so it needn't be nearer the real one than the gap without.", "The magnetic orders were compared without spin–orbit coupling, which is strong on Ir, and can change which is lowest."], "caution": "Some of these results are doubtful; see the notes after them.", "values": {"magnetic_order": "antiferromagnetic", "kind_of_order_is_decided_in_this_method": true, "net_moment_μB_per_formula_unit": 0.0, "site_moments_μB": {"Ir1": [1.19, -1.19], "Ir2": [1.18, -1.18], "O1": [0.28, -0.28], "O2": [0.26, -0.26], "O3": [0.26, -0.26]}, "with_spin_orbit": {"sizes_of_spin_moments_μB": {"Ir": 1.13, "O": 0.26}}, "without_it_on_the_same_k_points": {"sizes_of_spin_moments_μB": {"Ir": 1.18, "O": 0.27}}, "list_of_orders": [{"order": "the ground state's order (spins opposed in half of the Ir1–Ir2 pairs at 5.64 Å, all of the Ir1–Ir1 pairs at 5.91 Å and none of the Ir1–Ir2 pairs at 6.69 Å)", "energy_meV_per_magnetic_atom": -10.4}, {"order": "spins opposed in half of the Ir1–Ir2 pairs at 5.64 Å, all of the Ir1–Ir1 pairs at 5.91 Å and half of the Ir1–Ir2 pairs at 6.69 Å", "energy_meV_per_magnetic_atom": -10.1}, {"order": "spins opposed in half of the Ir1–Ir2 pairs at 5.64 Å, all of the Ir1–Ir1 pairs at 5.91 Å and all of the Ir1–Ir2 pairs at 6.69 Å", "energy_meV_per_magnetic_atom": -9.8}, {"order": "spins opposed in all of the Ir1–Ir2 pairs at 5.64 Å, none of the Ir1–Ir1 pairs at 5.91 Å and none of the Ir1–Ir2 pairs at 6.69 Å", "energy_meV_per_magnetic_atom": -4.3}, {"order": "parallel spins", "energy_meV_per_magnetic_atom": 0}]}, "structure": {"cell": {"a": 11.974, "b": 5.915, "c": 9.6, "beta": 104.26}, "sites": [["Cs", "4i", 0.1636, 0, 0.3628], ["Cs", "4i", 0.1734, 0, 0.7432], ["Na", "4i", 0.2839, 0, 0.0749], ["Na", "4i", 0.4757, 0, 0.8439], ["Ir", "2a", 0, 0, 0], ["Ir", "2d", 0, 0.5, 0.5], ["O", "4i", 0.3759, 0, 0.5932], ["O", "4i", 0.3947, 0, 0.3128], ["O", "8j", 0.1166, 0.2289, 0.0293]], "relaxed_in": "r²SCAN", "starting_structure": "a calculated one from the Materials Project"}, "ground_state": {"method": "r²SCAN", "program": "dft", "energy_above_hull_meV_per_atom": 4}, "notes_on_the_results": {"notes": ["By their coarse meshes of k-points, the list's energies can be several meV off.", "Spins are opposed in half of the Ir1–Ir2 pairs at 5.64 Å and in all of the Ir1–Ir1 pairs at 5.91 Å. The spins form alternating (1 1 −1) layers, 4.8 Å apart.", "This is the lowest state found from ten collinear starts. The list's distances and energies, per Ir, are from rougher runs with fewer k-points, on the structure relaxed from parallel spins. With the full k-points, and relaxed only where that promised a gain, this state lies 10.3 meV per Ir below parallel spins. Relaxing this order promised next to no gain, so its structure is the one to which the parallel start relaxed. The list leaves out further states, from −2.7 up.", "The ground state's band edges weren't searched for again with spin–orbit coupling, so its gap with that may be too wide.", "Without a U, the gap in r²SCAN of a compound with moments on an open d shell can be several times too narrow."]}}